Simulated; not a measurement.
{"formula": "BaCu2Sb3", "space_group": "I4/mmm", "property": "orbital make-up of the electronic states", "method": {"name": "r²SCAN+rVV10, with Löwdin's projections of the states", "program": "our DFT code", "known_error": "In our tests on 61 crystals, our DFT code and VASP agreed within 0.05 eV on a centre and 1 point on a share nine times in ten, but another choice of orbitals often changes a share by 10 to 60% of itself, and typically moves a centre by 0.1 eV, or by 0.3 for an early metal's d and 0.7 for a metal's p."}, "notes": ["Our DFT code projects the states on free atoms' orbitals, made orthogonal by Löwdin's method, and our own script averages over energy, so counts and shares are approximate.", "A shell's centre is the mean energy of the middle 80% of its filled states, over all its element's atoms, and its marks are the means around their 10% and 90% points. Its count includes its share of the bonds, so a formally empty shell has one too.", "Energies are from the Fermi level, and states are counted down to −12 eV, or −17 for Ba 5p, Sb 5s and Sb 5p. A shell may have gaps between its marks, so its centre is a mean and needn't be a level. Weight in a distant band can pull a mark far out, and the centre too.", "Densities of states are of both spins, and are converged to about 5%, except beside narrow peaks and in dips. Those at the Fermi level are averaged over about 0.1 eV, so beside a steep edge they take in its tail.", "The rest of the states lies in shells that aren't named, such as most elements' outer s, or in no orbital, as between the atoms. Most metals' empty p shells aren't projected on, so their neighbours' counts and shares take in part of that weight.", "The empty d shell of Ba is projected on for the shares, and not for the counts.", "The d shell of Ba is wide enough to take in part of the neighbours' states, so its weight at the Fermi level can be too high.", "These states are calculated without spin–orbit coupling, which would split Ba 5p and Sb 5p."], "structure": {"cell": {"a": 4.762, "c": 26.041}, "sites": [["Ba", "4e", 0, 0, 0.1558], ["Cu", "4d", 0, 0.5, 0.25], ["Cu", "4e", 0, 0, 0.4007], ["Sb", "4e", 0, 0, 0.3011], ["Sb", "8g", 0, 0.5, 0.054]], "relaxed_in": "r²SCAN+rVV10", "starting_structure": "a calculated one from the Alexandria database"}, "values": {"filled_shells": {"Ba 5p": {"electrons_per_atom": 6.0, "centre_eV": -13.79, "lower_mark_eV": -14.0, "upper_mark_eV": -12.8}, "Cu 3d": {"electrons_per_atom": 9.8, "centre_eV": -3.17, "lower_mark_eV": -4.2, "upper_mark_eV": -2.1}, "Sb 5s": {"electrons_per_atom": 1.8, "centre_eV": -9.64, "lower_mark_eV": -11.7, "upper_mark_eV": -4.5}, "Sb 5p": {"electrons_per_atom": 3.8, "centre_eV": -3.24, "lower_mark_eV": -6.5, "upper_mark_eV": -0.8}}, "states_at_the_fermi_level_per_eV_per_atom": 0.24, "mean_states_per_eV_per_atom_in_ranges_from_the_fermi_level": {"−1.5 to 0 eV": 0.47, "−0.3 to 0 eV": 0.3, "0 to 0.3 eV": 0.24, "0 to 1.5 eV": 0.39}, "shares_at_the_fermi_level_percent": {"Sb 5p": 66, "Cu 3d": 10, "Ba 5d": 8, "Sb 5s": 6, "the rest": 9}, "states_at_the_fermi_level_per_eV_per_atom_of_its_element": {"Ba 5d": 0.12, "Cu 3d": 0.074, "Sb 5s": 0.029, "Sb 5p": 0.32}}, "ground_state": {"method": "r²SCAN+rVV10", "program": "our DFT code", "energy_above_hull_meV_per_atom": 78, "magnetic_order": "none"}, "notes_on_the_results": {"notes": ["Within 1.5 eV of the Fermi level the density of states, per eV and atom and averaged over about 0.1 eV, is highest (0.80) at −1.45 eV. It stays above half of that from −1.73 to −0.83 eV, which reaches beyond those 1.5 eV. Within 1.5 eV of the Fermi level it is lowest (0.21) at +0.30 eV."]}, "run_times": {"this_property": ["Our DFT code, r²SCAN+rVV10 single point with density of states, 2 runs (12 atoms, 8×8×8 k-mesh, 14×14×14 k-mesh for the density of states): 57 to 81 s each on 16 vCPUs (Intel Xeon).", "Of these, the runs added for the analysis of the shells (methods run: r²SCAN+rVV10) used 22 vCPU-minutes.", "Of these, the runs added for the analysis of the Fermi level (methods run: r²SCAN+rVV10) used 15 vCPU-minutes.", "A calculation may also rest on runs that weren't added for it."]}}